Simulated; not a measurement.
{"formula": "Mn7SiO12", "space_group": "Fdd2", "property": "the elastic constants, and the bulk, shear and Young's moduli", "method": {"name": "small strains, starting from the crystal as relaxed in RPBE", "program": "our DFT code", "run_in": "RPBE", "as_run": ["Our DFT code strained the relaxed crystal, in RPBE."], "by_quantity": ["elastic constant C₁₁, elastic constant C₁₂, elastic constant C₁₃, elastic constant C₃₃, elastic constant C₄₄, elastic constant C₆₆: RPBE; in the listed cell's axes, as a mean over any domains of the calculated Fdd2 structure"], "in_general": "The cell is strained slightly along each independent direction, its atoms are relaxed, and the elastic constants are read from the stresses, in the ground state's own method and magnetic order. The moduli are Hill's means for a dense polycrystal at 0 K. They say how a perfect crystal gives at first, and nothing of when it yields or breaks. Our DFT code, VASP or ABINIT gives the forces and stresses, and our own scripts fit the constants to them. Outside our DFT code they also relax the atoms, and they correct VASP's stress for its cutoff."}, "notes": ["Our DFT code strained the relaxed crystal, in RPBE."], "values": {"bulk_modulus_in_GPa": 150, "shear_modulus_in_GPa": 63, "Young's_modulus_in_GPa": 166}, "structure": {"cell": {"a": 13.625, "b": 18.91, "c": 13.613}, "sites": [["Mn", "8a", 0, 0, 0], ["Mn", "8a", 0, 0, 0.2277], ["Mn", "8a", 0, 0, 0.4594], ["Mn", "8a", 0, 0, 0.7399], ["Mn", "16b", 0.0191, 0.2507, 0.9788], ["Mn", "16b", 0.1069, 0.1246, 0.5863], ["Mn", "16b", 0.1066, 0.3747, 0.3725], ["Mn", "16b", 0.1238, 0.1243, 0.3538], ["Mn", "16b", 0.124, 0.3756, 0.1045], ["Si", "16b", 0.0002, 0.2499, 0.7287], ["O", "16b", 0.016, 0.4308, 0.0641], ["O", "16b", 0.0173, 0.0683, 0.8921], ["O", "16b", 0.0234, 0.3006, 0.1332], ["O", "16b", 0.0237, 0.1994, 0.8242], ["O", "16b", 0.0266, 0.0681, 0.1051], ["O", "16b", 0.0269, 0.4317, 0.8523], ["O", "16b", 0.0845, 0.3192, 0.4962], ["O", "16b", 0.0861, 0.1807, 0.4623], ["O", "16b", 0.0953, 0.1994, 0.252], ["O", "16b", 0.0959, 0.3002, 0.7053], ["O", "16b", 0.1223, 0.4329, 0.2556], ["O", "16b", 0.1229, 0.0682, 0.7027]], "relaxed_in": "RPBE", "starting_structure": "a measured one from the Crystallography Open Database"}, "notes_on_the_results": {"notes": ["Elastic constants in GPa (atoms relaxed under strains of about 1%, x along a and y in the plane of a and b): C₁₁ = 214, C₁₂ = 110, C₁₃ = 115, C₂₂ = 261, C₂₃ = 109, C₃₃ = 213, C₄₄ = 69.5, C₅₅ = 60.4, C₆₆ = 70.7.", "A polycrystal, by Hill's mean: bulk modulus 150 GPa, shear modulus 63.1 GPa, Young's modulus 166 GPa, Poisson's ratio 0.32."]}, "run_times": {"this_calculation": ["Our DFT code, RPBE relaxation in a fixed cell for the elastic constants, 3 runs (80 atoms, 5×5×5 k-mesh, spin-polarised): from 2.0 h (4 steps) to 10 h (12 steps) on 16 vCPUs (Intel Xeon), summing to 20 h.", "Our DFT code, RPBE relaxation in a fixed cell for the elastic constants, 4 runs (80 atoms, 5×5×5 k-mesh, spin-polarised): from 76 min (9 steps) to 4.3 h (10 steps) on 32 vCPUs, summing to 10 h.", "Our DFT code, RPBE single point for the elastic constants (80 atoms, 5×5×5 k-mesh, spin-polarised): 44 min on 16 vCPUs (Intel Xeon).", "Together these used 653 vCPU-hours."]}}